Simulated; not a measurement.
{"formula": "MnAsO2At", "space_group": "P2_1/m", "property": "refractive index and optical absorption", "method": {"name": "r²SCAN by independent particles, moved to HSE06's gap, without excitons, local fields, phonons or spin–orbit coupling", "program": "dft", "known_error": "We have no test on magnets, and in our tests on 54 other crystals with direct gaps over 1.2 eV, it missed the refractive index measured below the gap by 3% on average."}, "notes": ["In a magnet one shift for all transitions is crude, and those within an ion's own shell, which colour many such crystals, are missing. If p, d or f levels of At form a band edge, spin–orbit coupling mixes them, which can brighten a weak or forbidden transition, though not one that parity forbids, and can shrink the spread between polarisations.", "The onsets share the error of HSE06's gap. In our tests on 44 magnetic insulators of 3d metals, HSE06 missed the measured gap, mostly an edge of absorption, by 0.7 eV on average, and was usually too wide.", "The remaining notes are on the crystal's structure and ground state.", "Nearly all the compounds of At from which the hull is built are copies of like elements' compounds, so a missing competing phase is likelier than usual.", "Spin–orbit coupling, left out unless a result names it, is strong in At. In our r²SCAN tests it raised four astatides' formation energies by 0.2 eV per At atom, lowered KAtF₄'s by as much, and narrowed the astatides' gaps by up to 0.9 eV.", "With spin–orbit coupling a gap in r²SCAN is usually too narrow, so it needn't be nearer the real one than the gap without.", "r²SCAN can choose the wrong magnetic order, or give one to a crystal that really has none."], "caution": "Some of these results are doubtful; see the notes after them.", "values": {"refractive_index_at_long_wavelengths": 2.42, "electronic_permittivity": 5.84, "refractive_index_at_589_nm": 2.56, "refractive_index_at_589_nm_by_polarisation": {"at 42° from c": 2.49, "along b": 2.58, "at 28° from a": 2.6}, "birefringence_at_long_wavelengths": 0.079, "birefringence_at_589_nm": 0.104, "abbe_number": 13, "onset_of_direct_absorption_at_1_per_μm_eV": 3.12, "onset_above_band_gap_eV": 0.39, "onset_of_direct_absorption_at_10_per_μm_eV": 3.65, "direct_absorption_at_589_nm_per_μm": 0, "efficiency_of_an_ideal_solar_cell_0.5_μm_thick_by_direct_absorption_percent": 3.2}, "structure": {"cell": {"a": 6.964, "b": 3.957, "c": 7.05, "beta": 104.56}, "sites": [["Mn", "2e", 0.1627, 0.25, 0.4279], ["As", "2e", 0.1243, 0.25, 0.9021], ["O", "2e", 0.9667, 0.25, 0.654], ["O", "2e", 0.9671, 0.25, 0.0847], ["At", "2e", 0.5539, 0.25, 0.2808]], "relaxed_in": "r²SCAN", "starting_structure": "a guess, made by putting other elements into another crystal's structure, with its cell estimated from like compounds, by learned potentials and a fit to DFT's volumes"}, "ground_state": {"method": "r²SCAN", "program": "dft", "energy_above_hull_meV_per_atom": 167, "magnetic_order": "antiferromagnetic"}, "notes_on_the_results": {"notes": ["Every transition is moved up by 0.77 eV, which makes the least direct gap 2.88 eV, as in HSE06. The band gap in HSE06 is 2.74 eV, and without phonons nothing is absorbed between the two.", "The transition across r²SCAN's least direct gap is forbidden or nearly so: its Kane energy 2|p|²/m is under 0.01 eV. The first transition at that point whose mean Kane energy is 1 eV or more lies 1.19 eV higher.", "Some polarisation reaches 1 per μm at 3.05 eV, and at 3.39 eV all of them do, a spread of 0.35 eV. The first polarisation lies along b and the last nearly perpendicular to the ab plane, 90° apart.", "Up to 10 eV, the mean ε₂, smoothed by 0.1 eV, has peaks of 7.7 at 5.1 eV and 7.5 at 6.5 eV.", "Sunlight (AM1.5G) offers 3.6 mA/cm² above the band gap of 2.74 eV, of which a film 500 nm thick on a mirror, with no reflection at its front, absorbs 1.4 by direct transitions. With only the radiative loss of a perfect absorber with that gap, a film's efficiency would be 3.2%.", "Spin–orbit coupling, which is left out, narrows the band gap by an estimated 0.70 eV, and may move the onsets by as much. The Abbe number would be lower, with the edge so near to blue light. A solar cell's efficiency could be far from this one.", "The remaining notes are on the crystal's structure and ground state.", "A non-collinear magnetic order, of which none was calculated, is likely to be lower.", "The ground state's band edges weren't searched for again with spin–orbit coupling, so its gap with that may be too wide.", "Without a U, the gap in r²SCAN of a compound with moments on an open d shell can be several times too narrow."]}, "run_times": {"this_property": ["HSE06 single point with band energies (20 atoms, 18 k-points, bands at 7 k-points, spin-polarised): 40 s on 16 vCPUs (AMD EPYC).", "r²SCAN single point with independent-particle optics, 2 runs (20 atoms, 120 k-points, spin-polarised): 28 s (1 k-point for the optics, 52 empty bands) and 23 min (94 empty bands, k·p interpolation between the k-points) on 16 vCPUs.", "Together these used 6.5 vCPU-hours."]}}